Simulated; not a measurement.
{"step": "Al(CH3)3F* → Al(CH3)3* + F*", "face": "IrAl(110)", "about": "Part of a network of reactions for the thermal atomic layer deposition of IrAl on itself. The slab was cut from the crystal at rev-vdW-DF2's lattice (a = 3.006 Å), and is 6.5 Å thick, with its lowest 50% of atoms held and Al and Ir outermost. In rev-vdW-DF2 it had the lowest surface energy, by only 1 to 3%, of 8 endings of 5 low-index faces that aren't polar, each in its smallest cell, at chemical potentials midway between those of the film's equilibria with its two neighbouring solids. In rev-vdW-DF2's tests of this slab with Cl, CO and an adatom, a finer k-mesh than the energies' moved an energy of adsorption by up to 0.04 eV (2.2%), a wider cell (where the site was the same) by 0.02 eV (1.0%), and more held layers by 0.08 eV (4.1%), where the percentages are of those energies' mean size.", "method": "Plane-wave PAW DFT in our DFT code. rev-vdW-DF2 made the structures and vibrations, from starts that learned potentials proposed, and r²SCAN+rVV10, optB88-vdW and RPBE are single points on those structures. optB88-vdW is close kin to rev-vdW-DF2, so their agreement shows little, and RPBE has no dispersion, so it binds large fragments too weakly. A star marks what is adsorbed. Each fragment is alone in its cell on a clean face, where a film that grows is crowded and rough. Energies are electronic, with no zero-point energy unless they say so. The slab is Al32Ir32, with its lowest 32 atoms held, in a cell of 1.02 nm² by 25 Å, with a dipole correction. Its k-mesh is 2×2 shifted for structures and 3×3 for energies, which are extrapolated from a Gaussian smearing of 0.2 eV. Each energy had a search for lower electronic states. rev-vdW-DF2's also tested for a magnet, and the other methods have spin only where it found one. Wavenumbers are with the slab held still, so by the reduced mass the stretch of a bond to one of its atoms is too low, by up to about half where that atom is much the lighter. Reactants and products are each at their lowest found, and apart, from runs that aren't among those timed here. For a metal complex that any cycle doses, a whole silane, H2, O2, O3 and N2O, that is only among the forms in which it lands from the gas. Atoms count as bonded within 1.22 times the sum of their covalent radii plus 0.1 Å, and hollows of different stacking aren't told apart.", "search": "The learned potential PET-MAD began 18 scans and 40 guesses with the bonds half made, and refined the lowest, which it also tried at 24 other places. Another learned potential climbed from 32 copies of the lowest tops. DFT tried 2 of the lowest paths, and a lower one may exist. Moves between sites and conformers are taken to be faster than the step. One calculator jumped between all these structures, which is the likely cause of any warning on its trajectory's energy.", "known_errors": ["Against 15 barriers of small molecules on Ru, Rh, Ir and NiAl, derived from measurements (three are those of functionals that match molecular beams, one of them RPBE), the mean absolute error was 0.41 eV (46% of the mean size) in rev-vdW-DF2, 0.50 (55%) in r²SCAN+rVV10, 0.35 (39%) in optB88-vdW and 0.16 (18%) in RPBE. On average rev-vdW-DF2 put the 7 from the gas 0.56 eV (77%) too low, the 5 splittings on the surface 0.29 eV (31%) too low and the 3 recombinations 0.28 eV (22%) too high. In rev-vdW-DF2, 29 differences between them of over 0.2 eV (0.87 on average) were 58% off, and 86% had the right sign. So rev-vdW-DF2 missed our pass mark (0.2 eV and 25%, with differences under 50% off and 85% right in sign). RPBE met it. Trends between faces are barely tested. No measured case had a halogen, a precursor or a large ligand, or was on Mo or a silicide.", "In all 26 whole reactions that were checked against tabulated enthalpies (of metal halides, carbonyls and RuO₄), all four methods put the way from the gaseous precursor to the film too far uphill, by a mean 1.6 to 1.9 eV a molecule (47% to 57% of the mean size). Their spread doesn't show this error, and how it's shared among the steps is unknown.", "A random 162 steps were searched again on PET-MAD alone, about three times as hard and from another seed. In rev-vdW-DF2 its top was over 0.1 eV lower (about 14% of a typical barrier) in 24, and that much higher in 11. Only 10 of the lower ones were converged saddles that lead to the products, and those were at most 0.5 eV lower.", "As a test of the program alone, VASP made r²SCAN+rVV10 single points on the same structures for 1099 steps of smaller fragments without spin. Its barriers differed from our DFT code's by a mean 0.004 eV (0.6% of their mean size), and by at most 0.03."], "outcome": "The top is a saddle that was converged on DFT's forces, with a negative curvature along its mode. DFT relaxations from its two sides gave the structures before and after it. Those could stop at 0.05 eV/Å, so either may be a shelf and no true minimum.", "top_above_the_reactants_eV": {"r²SCAN+rVV10": 1.79, "optB88-vdW": 1.79, "RPBE": 1.57}, "reaction_energy_eV": {"rev-vdW-DF2": 0.79, "r²SCAN+rVV10": 1.04, "optB88-vdW": 0.63, "RPBE": 0.48, "range": "0.56 eV, 76% of their mean size (0.41 eV without RPBE)", "signs": "agree"}, "rates": {"about": "By transition-state theory, at kT/h over the highest in free energy of the top and the two sides, with no tunnelling, diffusion or count of equivalent paths. Where two fragments meet, a constant is per site, and is to be multiplied by both coverages. The adsorbate's atoms vibrate harmonically on a rigid slab, with imaginary modes and those under 50 cm⁻¹ raised to that, which understates the entropy of what is loosely bound.", "°C": [200, 300, 400], "forward": {"rev-vdW-DF2_zero_point_change_to_the_top_eV": -0.03, "rev-vdW-DF2_prefactor_over_the_top_at_300_°C_per_s": "1.8e+13", "log10_rate_constant_per_s": {"rev-vdW-DF2": [-5.2, -1.9, 0.4], "r²SCAN+rVV10": [-5.5, -2.2, 0.1], "optB88-vdW": [-5.5, -2.2, 0.1], "RPBE": [-3.2, -0.3, 1.8], "range": [2.3, 1.9, 1.7], "range_without_RPBE": [0.3, 0.3, 0.3]}}, "backward": {"rev-vdW-DF2_zero_point_change_to_the_top_eV": 0.02, "rev-vdW-DF2_prefactor_over_the_top_at_300_°C_per_s": "1.4e+11", "log10_rate_constant_per_s": {"rev-vdW-DF2": [0.6, 2.4, 3.7], "r²SCAN+rVV10": [3.0, 4.4, 5.3], "optB88-vdW": [-1.5, 0.7, 2.2], "RPBE": [-0.7, 1.3, 2.8], "range": [4.5, 3.7, 3.1], "range_without_RPBE": [4.5, 3.7, 3.1]}}}, "in_rev-vdW-DF2": {"apart": {"Al(CH3)3F*": "Al to 2 Al and 2 Ir; C to 1 Ir (×2); F to 1 Al", "Al(CH3)3*": "Al to 2 Al and 2 Ir; C to 1 Ir", "F*": "F to 1 Al"}, "along_the_path": {"before": {"eV_against_the_top_on_the_structures_mesh": -1.71, "parting_Al1–F14_Å": 1.83, "bonded": "Al to 2 Al and 2 Ir; C to 1 Ir (×2); F to 1 Al"}, "top": {"eV_against_the_top_on_the_structures_mesh": 0.0, "parting_Al1–F14_Å": 5.25, "bonded": "Al to 1 Al and 2 Ir; C to 1 Ir (×2); F to 1 Ir"}, "after": {"eV_against_the_top_on_the_structures_mesh": -1.12, "parting_Al1–F14_Å": 3.53, "bonded": "Al to 1 Al and 2 Ir; C to 1 Ir (×2); F to 1 Al"}}, "at_the_top": {"bonds_to_the_slab_Å": {"Al1–Ir(s)": [2.48, 2.5], "Al1–Al(s)": [2.68], "C2–Ir(s)": [2.25], "C6–Ir(s)": [2.27], "F14–Ir(s)": [2.06]}, "own_bonds_Å": {"Al1–C2": 2.28, "Al1–H5": 2.01, "Al1–C6": 2.28, "Al1–H8": 2.0, "Al1–C10": 1.96}, "bader_charge_e": 0.01, "bader_charges_e": {"Al1": 2.16, "C2": -0.38, "C6": -0.4, "C10": -0.72, "F14": -0.67}, "work_function_eV": {"clean": 5.22, "with_it": 4.68}, "d_band_centre_of_the_bonded_atoms_when_clean_eV": -1.69, "largest_move_of_a_slab_atom_Å": 0.27, "wavenumbers_cm-1": "79i 73 81 84 108 110 126 144 166 208 214 252 259 292 401 403 411 639 666 668 740 747 793 810 1190 1274 1287 1365 1379 1396 1401 1448 1469 2717 2743 2893 2915 2930 3009 3012 3037 3038", "structure_Å": "Al1 0.00 0.00 1.91; C2 -0.14 -2.26 2.13; H3 0.48 -3.18 2.14; H4 -1.11 -2.50 2.58; H5 0.42 -1.69 2.92; C6 2.17 0.68 2.08; H7 3.19 0.25 2.06; H8 1.75 0.02 2.89; H9 2.21 1.67 2.53; C10 -0.92 0.70 3.48; H11 -0.46 0.37 4.43; H12 -1.97 0.37 3.48; H13 -0.92 1.80 3.47; F14 4.99 -1.64 1.86; Al(s) -1.38 0.97 -0.18; Ir(s) -0.49 -1.56 0.02; Ir(s) 1.30 0.91 0.00; Ir(s) 4.73 -1.52 -0.18"}}, "notes_on_the_results": {"doubts": ["Al(CH3)3* is 0.23 eV higher in rev-vdW-DF2 in the lowest pose found with no bond past the usual limit."]}, "run_times": ["a search for a fragment's poses with the learned potential PET-MAD (78 atoms): 534 s on 16 vCPUs (Intel Xeon).", "a search for a step's saddles with the learned potential PET-MAD (78 atoms): 314 s on 16 vCPUs (AMD EPYC).", "rev-vdW-DF2 search for a saddle and its ends in our DFT code, with the learned potential PET-MAD choosing the steps, 2 runs (78 atoms): 403 to 1,243 s each on 16 vCPUs (AMD EPYC).", "rev-vdW-DF2 relaxation of a slab in our DFT code (64 atoms): 18 s on 16 vCPUs (AMD EPYC).", "rev-vdW-DF2 single point on a slab in our DFT code, with a search for lower electronic states, 3 runs (64 to 78 atoms): 13 to 438 s each on 16 vCPUs (AMD EPYC, Intel Xeon).", "r²SCAN+rVV10 single point on a slab in our DFT code, with a search for lower electronic states, 2 runs (64 to 78 atoms): 79 to 169 s each on 16 vCPUs (AMD EPYC, Intel Xeon).", "optB88-vdW single point on a slab in our DFT code, with a search for lower electronic states, 2 runs (64 to 78 atoms): 30 to 104 s each on 16 vCPUs (AMD EPYC, Intel Xeon).", "RPBE single point on a slab in our DFT code, with a search for lower electronic states, 2 runs (64 to 78 atoms): 19 to 34 s each on 16 vCPUs (AMD EPYC).", "searches for saddles and their ends with a learned potential, and not DFT (78 atoms): 25 s on one shared H100.", "rev-vdW-DF2 force constants of an adsorbate by finite differences in our DFT code, 3 runs (78 atoms): 431 to 1,083 s each on 16 vCPUs (Intel Xeon)."]}